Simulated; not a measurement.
{"formula": "Ca2InIrO6", "space_group": "P2_1/c", "property": "relaxed structure and formation energy", "method": {"name": "r²SCAN", "program": "our DFT code", "known_error": "On oxides and halides in our tests, it missed measured formation enthalpies by 0.07 eV per atom and volumes by 1% on average. Its competing phases and elements may have used any of our builds. Put on one zero, their energies agreed within 0.13 meV per atom in nine of ten, but about one magnetic run in fifty ended in another state."}, "notes": ["A learned potential took the relaxation's first steps, and DFT finished it. No distortion of lower symmetry was looked for, except any that an order of spins or orbitals brings, so the crystal may be unstable against one.", "The values with spin–orbit coupling rest on a further run, with no atom moved and the spins started along c. All the others leave it out. In our tests on six compounds, our DFT code and VASP differed by 0.01 eV per atom on average in the coupling's effect on the formation energy.", "The hull is built from a list of measured and predicted phases of these elements, in the same method. Most of those were relaxed by a learned potential and then loosely by DFT, which in a few left the potential's cell as it was.", "In our tests the cohesive energies of 22 transition metals missed by 0.4 eV per atom on average, and a compound carries its elements' errors in proportion.", "A label such as O1 counts that element's sites, in the structure's order.", "Our list of phases has no other structure of this formula, so none was compared.", "Its gap is called direct or indirect in the zone of the magnetic cell, which is twice as large as the crystal's primitive cell and folds its bands.", "The magnetic orders were compared without spin–orbit coupling, which is strong on Ir, and can change which is lowest.", "r²SCAN can choose the wrong magnetic order, or give one to a crystal that really has none."], "caution": "Some of these results are doubtful; see the notes after them.", "values": {"formation_energy_eV_per_atom": -2.097, "energy_above_hull_meV_per_atom": 36, "cohesive_energy_eV_per_atom": 5.17, "band_gap_eV": 0.21, "gap_is_direct": false, "least_direct_gap_eV": 0.26, "density_g_per_cm3": 6.56, "volume_Å3_per_atom": 12.24, "magnetic_order": "antiferromagnetic", "kind_of_order_is_decided_in_this_method": true, "net_moment_μB_per_formula_unit": 0.0, "formation_energy_with_spin_orbit_eV_per_atom": -2.112, "band_gap_with_spin_orbit_eV": 0.23, "dimensions_of_bonding": 3, "is_polar": false, "nearest_neighbours_Å": {"Ir–O": 1.92, "In–O": 2.14, "Ca–O": 2.3}, "neighbours": {"Ca": "8 O at 2.30 to 2.81 Å [1 more O at 3.30 Å]", "In": "6 O (2 at 2.14, 2 at 2.16 and 2 at 2.18 Å) [InO₆ octahedron, angles 86 to 94°]", "Ir": "6 O (2 at 1.92 and 4 at 2.00 Å) [IrO₆ octahedron]", "O1": "1 Ir at 2.00 Å, 1 In at 2.14 Å and 2 Ca at 2.30 and 2.35 Å", "O2": "1 Ir at 1.92 Å, 1 In at 2.18 Å and 3 Ca (1 at 2.35, 1 at 2.63 and 1 at 2.77 Å)", "O3": "1 Ir at 2.00 Å, 1 In at 2.16 Å and 3 Ca (1 at 2.33, 1 at 2.56 and 1 at 2.81 Å)"}, "shortest_distances_of_other_pairs_Å": {"Ca–In": 3.19, "Ca–Ir": 3.19, "Ca–Ca": 3.84, "In–Ir": 3.93}, "lowest_mixture_of_other_formulas": [{"formula": "Ca5Ir3O12", "space_group": "P-62m", "share_of_atoms": 0.5, "formation_energy_eV_per_atom": -2.159, "structure_is_from": "OQMD"}, {"formula": "In2O3", "space_group": "Ia-3", "share_of_atoms": 0.25, "formation_energy_eV_per_atom": -1.851, "structure_is_from": "the Materials Project"}, {"formula": "Ca3IrO6", "space_group": "R-3", "share_of_atoms": 0.25, "formation_energy_eV_per_atom": -2.364, "structure_is_from": "OQMD"}], "energy_above_that_mixture_meV_per_atom": 36}, "structure": {"cell": {"a": 5.457, "b": 5.712, "c": 9.507, "beta": 124.29}, "sites": [["Ca", "4e", 0.2641, 0.0592, 0.7499], ["In", "2a", 0, 0, 0], ["Ir", "2d", 0.5, 0, 0.5], ["O", "4e", 0.1519, 0.0471, 0.2603], ["O", "4e", 0.2625, 0.6846, 0.0497], ["O", "4e", 0.3773, 0.2098, 0.0622]], "relaxed_in": "r²SCAN", "before_relaxation": {"source": "a calculated one from the Alexandria database", "space_group": "P2_1/c", "cell": {"a": 5.527, "b": 5.767, "c": 9.646, "beta": 124.58}, "sites": [["Ca", "4e", 0.2654, 0.0598, 0.7489], ["In", "2a", 0, 0, 0], ["Ir", "2d", 0.5, 0, 0.5], ["O", "4e", 0.1512, 0.0458, 0.2629], ["O", "4e", 0.2618, 0.6866, 0.0542], ["O", "4e", 0.3817, 0.2109, 0.063]]}}, "notes_on_the_results": {"notes": ["Through its 8 O, Ca shares faces with 1 In and 1 Ir, edges with 4 Ca, 2 In and 2 Ir, and corners with 6 Ca, 1 In and 1 Ir. Through its 6 O, In shares faces with 2 Ca, edges with 4 Ca, and corners with 2 Ca and 6 Ir. Through its 6 O, Ir shares faces with 2 Ca, edges with 4 Ca, and corners with 2 Ca and 6 In.", "The formation energy is relative to fcc Ca, tetragonal In, fcc Ir and O₂ molecules.", "Spin–orbit coupling changes the gap by at most a third, and on average narrows the direct gaps by under a third of the least one, so the bands are taken not to be inverted by it. Its band edges weren't searched for again with spin–orbit coupling, so its gap with that may be too wide.", "Without a U, the gap in r²SCAN of a compound with moments on an open d shell can be several times too narrow.", "By the formula's charges, its Ir has four 5d electrons, and in an octahedron spin–orbit coupling usually leaves such an ion with no moment (J = 0). So the real crystal may well have no moments on Ir, and no order of them. In our tests K₂OsBr₆ and Ba₂YIrO₆ kept their moments even with the coupling, though both are really non-magnetic (Warzanowski et al., doi:10.1103/PhysRevB.108.125120, 2023; and Hammerath et al., arXiv:1707.06027, 2017)."]}, "run_times": {"relaxation_and_ground_state": ["The learned potential PET-MAD, first guess at the structure, which DFT may not use (20 atoms): 14 s on 4 vCPUs (AMD EPYC).", "Our DFT code, r²SCAN single point (20 atoms, 36 k-points, spin-polarised): 27 s on 4 vCPUs (AMD EPYC).", "Our DFT code, r²SCAN single point, 16 runs: from 10 s (20 atoms, 120 k-points, light settings) to 1.8 min (40 atoms, 200 k-points, spin-polarised) on 16 vCPUs (AMD EPYC), summing to 7.7 min.", "Our DFT code, r²SCAN relaxation, 2 runs (spin-polarised): 56 s (20 atoms, 150 k-points, 10 steps) and 3.4 min (40 atoms, 200 k-points, 5 steps) on 16 vCPUs (AMD EPYC).", "Our DFT code, r²SCAN single point with band energies, 3 runs (40 atoms, spin-polarised): from 40 s (36 k-points, bands at 14 k-points) to 3.7 min (200 k-points, bands at 176 k-points) on 16 vCPUs, summing to 6.5 min.", "Our DFT code, r²SCAN+SOC single point with band energies (40 atoms, 36 k-points, bands at 14 k-points): 11 min on 16 vCPUs (AMD EPYC).", "Together these used 8.0 vCPU-hours."]}}